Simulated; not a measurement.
{"formula": "Fe2IrO6", "space_group": "P4_2/mnm", "property": "magnetic ordering temperature, exchange couplings and magnons", "method": {"name": "r²SCAN linear response, with a classical Monte Carlo", "program": "The DFT code and UppASD 6.0.2"}, "notes": ["These values belong to the calculated collinear order, which may well not be the real one, and another order would have others.", "The spins are turned slightly, with all the electrons free to relax, and the energy is mapped on E = −Σ J e·e over pairs of unit vectors, so a positive J favours parallel spins.", "The response leaves out the U with which the crystal was relaxed.", "The model leaves out anisotropy, which can hold a collinear order against a small gain.", "The Curie–Weiss temperature is much rougher than an ordering temperature, and can have the wrong sign where couplings compete.", "A coupling's neighbours are the number of such pairs that an atom of its first site has, on average.", "The values leave out spin–orbit coupling.", "The remaining notes are on the crystal's structure and ground state.", "The magnetic orders were compared without spin–orbit coupling, which is strong on Ir, and can change which is lowest.", "r²SCAN+U can choose the wrong magnetic order, or give one to a crystal that really has none."], "caution": "Some of these results are doubtful; see the notes after them.", "structure": {"cell": {"a": 4.54, "c": 9.13}, "sites": [["Fe", "4e", 0, 0, 0.3329], ["Ir", "2a", 0, 0, 0], ["O", "4f", 0.2933, 0.2933, 0], ["O", "8j", 0.3038, 0.3038, 0.3374]], "relaxed_in": "r²SCAN+U (U = 2.5 eV on Fe)", "starting_structure": "a guess, made by putting other elements into another crystal's structure, and relaxing or resizing it with learned potentials"}, "values": {"neel_temperature_K": null, "mean_field_temperature_K": null, "curie_weiss_temperature_K": 759, "model_keeps_the_order": false, "magnon_bandwidth_meV": null, "mean_spins_with_what_they_induce_μB": {"Fe": 3.11}, "chief_couplings": [{"pair": "Fe–Fe", "distance_Å": 3.05, "neighbours": 1, "spins": "parallel", "J_meV": 45.8}, {"pair": "Fe–Fe", "distance_Å": 3.55, "neighbours": 4, "spins": "opposed", "J_meV": -3.3}, {"pair": "Fe–Fe", "distance_Å": 4.54, "neighbours": 4, "spins": "parallel", "J_meV": 8.2}, {"pair": "Fe–Fe", "distance_Å": 5.47, "neighbours": 4, "spins": "parallel", "J_meV": 8.1}, {"pair": "Fe–Fe", "distance_Å": 5.58, "neighbours": 4, "spins": "opposed", "J_meV": 8.0}, {"pair": "Fe–Fe", "distance_Å": 5.58, "neighbours": 4, "spins": "opposed", "J_meV": 4.4}, {"pair": "Fe–Fe", "distance_Å": 6.42, "neighbours": 2, "spins": "parallel", "J_meV": 10.2}, {"pair": "Fe–Fe", "distance_Å": 6.42, "neighbours": 2, "spins": "parallel", "J_meV": 1.1}, {"pair": "Fe–Fe", "distance_Å": 7.11, "neighbours": 2, "spins": "parallel", "J_meV": 7.0}, {"pair": "Fe–Fe", "distance_Å": 7.11, "neighbours": 2, "spins": "parallel", "J_meV": 1.5}]}, "ground_state": {"method": "r²SCAN+U", "program": "dft", "energy_above_hull_meV_per_atom": 25, "magnetic_order": "antiferromagnetic"}, "notes_on_the_results": {"notes": ["An oxide or a halide without a gap is often a false metal, whose couplings can be far from the real crystal's.", "In this calculation it is a metal. The moment on Ir (0.80 μB) counts as induced, and not as a spin. Induced moments are by Hirshfeld's partitioning.", "All of one atom's couplings add up to: Fe +118 meV. In such a sum each counts as positive where it favours this order. The model fades them out between 12 and 24 Å, and each sum is of the faded ones, though the chief couplings are given whole. In the model, parallel spins lie 39 meV per spin below this order, with the structure held.", "Cooled in UppASD, the model ends in another collinear order, 39 meV per spin below this order. That gain is 39.8% of the cooled state's energy. In that state the Fe–Fe pairs at 3.55 Å that are opposed in this order have a mean cosine of +1.00, and the Fe–Fe pairs at 5.58 Å that are opposed in this order have a mean cosine of +1.00.", "In a classical Monte Carlo (UppASD) the cooled state orders at 628 K, against 759 K in mean field. Since that state isn't the collinear order that was calculated, neither of its temperatures is given as a value. Couplings from small turns may not hold so far from the calculated order, so they suggest only that turning some spins would lower it.", "The response is on a k-mesh of 486 points, with a smearing of 0.1 eV.", "A metal's distant couplings converge slowly. In our test on 142 metals of up to 16 atoms, by the force theorem, a k-mesh 1.5 times as fine, with the couplings faded out by 36 Å, changed the mean-field temperature by a median 1%. It changed those stiffnesses and magnon speeds that we would give as values by a median 3%, and one in ten by over 14%, and it reversed the order's stability against small turns in 9 of the metals.", "The remaining notes are on the crystal's structure and ground state.", "Learned potentials relaxed some other structures of this formula and put them higher, and DFT didn't calculate them, so one may still be lower.", "The crystal comes out as a metal with its U, which suits insulators: a U favours moments, and an order of charges or orbitals that would open a gap can be missed."]}, "run_times": {"this_property": ["r²SCAN single point (18 atoms, 72 k-points, spin-polarised, light settings): 21 s on 4 vCPUs (AMD EPYC).", "r²SCAN single point with exchange couplings (18 atoms, 486 k-points, spin-polarised): 15 min on 16 vCPUs (Intel Xeon).", "UppASD, classical Heisenberg Monte Carlo temperature scan with the model's ground state (4 spins and 2,498 couplings per cell, supercells of some thousands of spins): 5.9 min on 4 vCPUs (Intel Xeon).", "Together these used 4.4 vCPU-hours."]}}